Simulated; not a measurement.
{"property": "capture of carriers at a defect's level", "host": "hafnon, HfSiO₄", "formula": "HfSiO4", "space_group": "I4_1/amd", "defect": "a vacancy of O", "symbol": "v_O", "level": "(-2/-3)", "series": ["Capture at the levels of v_O in hafnon, HfSiO₄", "Capture at the (-2/-3) level of v_O in hafnon, HfSiO₄, alone and with a neighbouring defect", "Capture at the (-2/-3) level of defects on a site of O in hafnon, HfSiO₄", "Capture at the (-2/-3) level of a vacancy on an anion's site, in several hosts"], "method": "Every value is calculated by DFT, and not measured, in our plane-wave PAW DFT code. Each is under its method's name: the screened hybrid HSE06; DD-r²SCAN, which is r²SCAN with a share of 1/ε∞ = 0.269 of unscreened exact exchange; the middle-range hybrid HISS; or plain r²SCAN, whose gap is too narrow. The cell has 180 sites, on r²SCAN's lattice, with one mean-value k-point and smooth cutoffs centred on 510 eV (HSE06 and HISS) and 540 eV (DD-r²SCAN and r²SCAN). Each charge's start came from a search of many sites, shapes and spins in r²SCAN and HSE06, on an earlier build. HSE06 relaxed those starts. To find two states that a downhill path joins, one charge's structure is then given the other charge and relaxed. Each method relaxed both states at those spins, and followed each along the line through the minima, with closed shells kept unpolarised. Lower electronic states were searched for at both minima's structures, and not at the other points. The points take a looser SCF tolerance than the default, which moved a test's energy by under 0.2 meV. Where the carrier leaves its orbital on the defect, the difference of the two curves is extended as a straight line. Levels have Kumagai and Oba's correction (Phys. Rev. B 89, 195205), and count from that method's own band edges. The ions beyond the cell are added, as a second vibration that a point charge displaces, to the relaxation energies, Huang–Rhys factors, light, barriers and cross-sections. Cross-sections follow Alkauskas, Yan and Van de Walle (Phys. Rev. B 90, 075202), on each method's anharmonic curves. All take HSE06's electron–phonon coupling with the bands within 26 meV of the edge, uncorrected for the cell's charge, and a point charge's Sommerfeld factor at HSE06's harmonic mean mass. That analysis is by our own code. There is no spin–orbit coupling, dispersion term, vibrational entropy or narrowing of the gap by vibrations.", "lab_check": {"result": "This kind missed most of the marks that were set before it was compared with measurements. Only its levels passed. The figures are HSE06's, mostly for Si, Ge and GaN, and no gate oxide or silicon nitride was checked.", "levels": "Passed in HSE06 and DD-r²SCAN, and missed in the other two. 55 of 57 were found, and missed by 0.13 eV on average (10% of the gap), and by up to 0.67. DD-r²SCAN's missed by 0.13, HISS's by 0.18 and r²SCAN's by 0.28. Differences within a host missed by 0.14 eV, which is 90% of their mean size, though those over 0.2 eV had the right sign in 93% of pairs. The only three in oxides (Ga₂O₃ and ZnO) were all about 0.4 eV too shallow (34 to 71% of their depth). HSE06's gaps of GaN and AlN are 8% too narrow, and the other hybrids' 5 to 16% too wide. Oxides' gaps may be further off.", "relaxation_energies": "Missed. 20 were too large by 0.17 eV on average (53% of the measured mean), as an offset and not a factor, and the other hybrids' were larger still. In GaN about 0.07 eV of that comes from how the measured ones are defined. Changes within a host were good to 28%, and those over 0.1 eV had the right sign in 96% of pairs. Ten phonon energies were 37% too low, largely as they leave out the ions beyond the cell.", "light": "Missed. All 16 energies were too low, by 0.45 eV on average (17%; DD-r²SCAN's missed by 12% and HISS's by 11%) and by up to 1.3 in ZnO, though changes over 0.2 eV within a host all had the right sign. Ten widths in GaN were within 11% on average, but their order was unreliable.", "cross_sections": "Missed badly. 30 of 44 got a value. The 16 that release under three times their relaxation energy were off by a median factor of 10, and by up to 10⁵. The other 14 were off by a median factor of about 6,000, and by up to 10¹⁰ or more, nearly all too low, as were all 7 at attractive centres.", "barriers": "Missed. The cross-sections' own had a value for only 11, which missed by 0.02 eV on average, or as much as their size. Of the 16 classical barriers on the curves, 8 were under 0.1 eV, and the rest were 0.12 to 2.3 eV. So a high barrier or a small cross-section here doesn't show that the real capture is slow."}, "known_error": "A random sample, of 69 levels of 25 defects, was repeated in HSE06 in a cell about twice as large, at one k-point. In gaps over 2 eV the levels moved by 0.3% of the gap on average, the relaxation energies by 1.5% of their mean and the barriers by 5% of theirs. In narrower gaps those were 1.3%, 7% and 27%, the last mostly in a few cases. Cross-sections typically moved under twofold, but at worst by over 10⁵ (in Ge). By the later, fuller set of those repeats, about one in nine distances between the minima, and one in seven Huang–Rhys factors, moved by 10% or more. Searching 26 crossings in all coordinates changed their barriers by about 20% of their mean, and lowered 5 by over 0.1 eV. In a small cell, VASP's HSE06 repeated 172 sums of the two relaxation energies to 0.3% of their mean in the wider gaps, and to 0.5% in the narrower. In one more it ended in another electronic state, and was 55% higher. A barrier that rests on an extended curve is rough. Searching 61 defects again, with three times the random moves, found a lower state at 7 of their 183 stable charges (4%).", "definitions": "Q is the mass-weighted distance along the straight line from the higher charge's minimum (x = 0) to the lower's (x = 1). A charge's relaxation energy is its energy at the other's structure above its own minimum. Its phonon energy is from the cell's curvature along Q about that minimum, and its Huang–Rhys factor counts the phonons in its relaxation. A barrier on the curves is the least classical energy at which the two states meet, with the carrier at its band's edge. Tunnelling or a crossing off the line can make a real activation energy far lower, and a repulsive centre's field adds to it. Marcus's is (released − λ)²/4λ, for the mean relaxation energy λ, where the two are within twofold. A capture is inverted if it releases more than the final charge's relaxation energy. Light's energies are vertical ones, between the level and that band's edge. They're given where they lie in the gap and both charges keep the carrier on the defect, and don't show that it glows. A width is at half height, for a Gaussian. It takes one vibration along the line for all those in the cell, and so is narrower than they would give wherever soft and stiff ones both take part. A cross-section is for direct capture by many phonons alone, into one final structure, and is the coefficient over √(3kT/m), with the density-of-states mass. It leaves out capture through excited or hydrogen-like states, other vibrations, Auger capture and light, so a real one can be far larger. The carrier is taken to be in its band, though many oxides trap holes by themselves. A host's atom between the sites, with an empty site beside it, has sometimes just swung aside by about 1 Å, with its bonds whole. A small v is a vacancy.", "notes_with_values_in_HSE06_unless_they_name_another_method": ["Some of these results are doubtful; see the notes after them."], "band_gap_eV": {"HSE06": 7.24, "DD-r²SCAN": 8.59, "HISS": 8.21, "r²SCAN": 5.99}, "level_above_valence_band_eV": {"HSE06": 6.69, "DD-r²SCAN": 7.51, "HISS": 7.54, "r²SCAN": 5.74}, "distance_between_the_minima_u½Å": {"HSE06": 1.84, "DD-r²SCAN": 1.86, "HISS": 1.86, "r²SCAN": 1.8}, "longest_move_of_an_atom_Å": {"HSE06": 0.12, "DD-r²SCAN": 0.12, "HISS": 0.12, "r²SCAN": 0.11}, "part_of_each_relaxation_energy_from_ions_beyond_the_cell_eV": 0.31, "states": [{"charge": -2, "net_spin_μB": 0, "structure_in_HSE06": "A 3-fold site of O is empty. Of the host's other atoms, these have drawn together: Hf–Si from 3.61 to 2.68 Å.", "relaxation_energy_eV": {"HSE06": 0.92, "DD-r²SCAN": 0.97, "HISS": 0.98, "r²SCAN": 0.87}, "phonon_energy_meV": {"HSE06": 38, "DD-r²SCAN": 40, "HISS": 40, "r²SCAN": 37}, "Huang_Rhys_factor": {"HSE06": 19.0, "DD-r²SCAN": 20.0, "HISS": 20.0, "r²SCAN": 18.0}}, {"charge": -3, "net_spin_μB": 1, "structure_in_HSE06": "A 3-fold site of O is empty. Of the host's other atoms, these have drawn together: Hf–Si from 3.61 to 2.53 Å.", "relaxation_energy_eV": {"HSE06": 0.84, "DD-r²SCAN": 0.9, "HISS": 0.9, "r²SCAN": 0.76}, "phonon_energy_meV": {"HSE06": 38, "DD-r²SCAN": 39, "HISS": 39, "r²SCAN": 36}, "Huang_Rhys_factor": {"HSE06": 17.0, "DD-r²SCAN": 18.0, "HISS": 18.0, "r²SCAN": 16.0}}], "electron_capture": {"reaction": "v_O(-2) + e⁻ → v_O(-3)", "centre": "repulsive", "energy_released_eV": {"HSE06": 0.55, "DD-r²SCAN": 1.08, "HISS": 0.67, "r²SCAN": 0.25}, "barrier_on_the_curves_eV": {"HSE06": 0.03, "DD-r²SCAN": 0.01, "HISS": 0.02}, "Marcus's_barrier_eV": {"HSE06": 0.03, "DD-r²SCAN": 0.01, "HISS": 0.02, "r²SCAN": 0.1}, "emitted_light_eV": {"DD-r²SCAN": 0.18}, "absorbed_light_that_frees_the_carrier_eV": {"HSE06": 1.47, "DD-r²SCAN": 2.04, "HISS": 1.65, "r²SCAN": 1.12}, "doubts_on_the_cross_section": "A point charge overstates the repulsion of so heavy or weakly screened a carrier.", "direct_multiphonon_cross_section_at_300_K_cm²": {"HSE06": 3.6e-23, "DD-r²SCAN": 7.2e-23, "HISS": 4.9e-23, "r²SCAN": 2.8e-24}, "its_range_among_the_hybrids_in_decades": 0.3, "in_HSE06": {"coupling_eV_per_u½Å": 0.0081, "coupling_taken_at": "v_O(-3)", "Sommerfeld_factor_at_300_K": 5.9e-08, "coefficient_at_300_K_cm³_per_s": 1.7e-16, "cross_section_cm²": {"150 K": "under 1e-24", "450 K": 3.6e-22}, "its_activation_energy_near_300_K_eV": 0.16}}, "hole_capture": {"reaction": "v_O(-3) + h⁺ → v_O(-2)", "centre": "attractive", "energy_released_eV": {"HSE06": 6.69, "DD-r²SCAN": 7.51, "HISS": 7.54, "r²SCAN": 5.74}, "barrier_on_the_curves_eV": {"HSE06": "over 2.5", "DD-r²SCAN": "over 2.5", "HISS": "over 2.5", "r²SCAN": "over 2.5"}, "Marcus's_barrier_eV": {"HSE06": "over 2.5", "DD-r²SCAN": "over 2.5", "HISS": "over 2.5", "r²SCAN": "over 2.5"}, "emitted_light_eV": {"HSE06": 5.77, "DD-r²SCAN": 6.54, "HISS": 6.56, "r²SCAN": 4.87}, "its_width_at_0_K_eV": {"HSE06": 0.55, "DD-r²SCAN": 0.56, "HISS": 0.57, "r²SCAN": 0.54}, "absorbed_light_that_frees_the_carrier_eV": {"DD-r²SCAN": 8.41}, "doubts_on_the_cross_section": "In HSE06 the capture releases over three times its relaxation energy, where one vibration gives far too little, and other routes usually take over. An attractive centre often captures much faster through its hydrogen-like states.", "direct_multiphonon_cross_section_at_300_K_cm²": {"HSE06": "under 1e-24", "DD-r²SCAN": "under 1e-24", "HISS": "under 1e-24", "r²SCAN": "under 1e-24"}, "in_HSE06": {"coupling_eV_per_u½Å": 0.0063, "coupling_taken_at": "v_O(-2)", "Sommerfeld_factor_at_300_K": 63.0}}, "agreement_between_methods": {"the_level_lies": {"in the gap's upper half": "HSE06, DD-r²SCAN, HISS and r²SCAN"}, "the_lower_barrier_on_the_curves_is": {"the electron's": "HSE06, DD-r²SCAN, HISS and r²SCAN"}, "the_electron's_capture_is": {"not inverted": "HSE06, HISS and r²SCAN", "inverted": "DD-r²SCAN"}, "the_hole's_capture_is": {"inverted": "HSE06, DD-r²SCAN, HISS and r²SCAN"}, "range_of_λ_among_the_hybrids_as_percent_of_its_mean": 7}, "atoms_in_HSE06": {"orbital_that_takes_the_carrier": "By Löwdin's projections at x = 0.5 and one k-point, which can make like atoms differ, it has 46% on Hf1 (mostly d), 16% on Si1 (mostly p) and 13% on Hf2 (mostly d), and 2% on the half of the atoms that is furthest from the defect.", "bonds_and_near_distances_that_change_most_Å_from_-2_to_-3": ["Hf1–Si1 2.675 → 2.528", "Hf2–Si1 2.950 → 2.818", "O6–Hf2 2.303 → 2.380", "Hf2–O7 2.302 → 2.378", "Hf1–Hf2 3.123 → 3.059", "O3–Si1 1.711 → 1.771", "O4–Si1 1.711 → 1.771"], "shortest_distances_between_a_vacancy's_neighbours_Å": ["Hf–Si 2.68 → 2.53 (3.61 in the perfect crystal)", "Hf–Si 2.95 → 2.82 (2.99 in the perfect crystal)", "Hf–Hf 3.12 → 3.06 (3.61 in the perfect crystal)"], "columns": "atom | place at x = 0, in Å from the defect's middle | move to x = 1, in Å | moments at x = 0 and 1, in μB | Bader charges likewise", "nearest_atoms": ["Si1 | -0.90 0.00 -1.01 | 0.10 0.00 0.06 | 0.00 0.20 | 1.79 1.36", "Hf1 | 1.46 0.00 0.26 | -0.02 0.00 -0.03 | 0.00 0.39 | 2.06 1.92", "Hf2 | -1.18 0.00 1.92 | 0.02 0.00 -0.08 | 0.00 0.11 | 2.40 2.35", "O1 | -2.29 0.00 -0.03 | -0.01 0.00 -0.01 | 0.00 0.01 | -1.54 -1.51", "O2 | 0.86 0.00 2.38 | 0.00 0.00 -0.02 | 0.00 0.01 | -1.56 -1.57", "O3 | -1.22 -1.21 -2.17 | 0.00 0.01 0.00 | 0.00 0.01 | -1.51 -1.49", "O4 | -1.22 1.22 -2.17 | 0.00 -0.01 0.00 | 0.00 0.01 | -1.51 -1.49", "O5 | -1.21 2.10 1.52 | -0.06 0.04 0.03 | 0.00 0.02 | -1.55 -1.56", "O6 | -1.21 1.23 3.87 | 0.01 0.01 0.00 | 0.00 0.00 | -1.55 -1.55", "O7 | -1.21 -1.23 3.87 | 0.01 -0.01 0.00 | 0.00 0.00 | -1.55 -1.55"]}, "curves_in_HSE06": {"columns": "x | Q in u½Å | the cell's energy in eV above its own minimum, of v_O(-2) | of v_O(-3). Brackets mark a point that the curve leaves out, as one charge's electrons are changing their state there or before it, and a dash one that wasn't obtained.", "points": ["-2.17 | -3.99 | 2.574 | –", "-1.57 | -2.89 | 1.389 | –", "-1.01 | -1.87 | 0.593 | (1.696)", "-0.48 | -0.89 | 0.137 | (1.095)", "0.00 | 0.00 | 0.000 | 0.530", "0.25 | 0.46 | 0.037 | 0.306", "0.50 | 0.92 | 0.151 | 0.139", "0.75 | 1.38 | 0.342 | 0.035", "1.00 | 1.84 | 0.613 | 0.000", "1.50 | 2.77 | 1.402 | 0.149", "2.00 | 3.68 | 2.526 | 0.612", "2.49 | 4.60 | 3.997 | 1.412", "3.00 | 5.53 | 5.892 | 2.614"]}, "host_crystal": {"primitive_cell_Å": ["3.2906 3.2906 2.9854", "-3.2906 -3.2906 2.9854", "3.2906 -3.2906 -2.9854"], "supercell_matrix": [[3, 1, 1], [-1, 0, 2], [-2, -3, -2]], "nearest_image_Å": 13.7, "means_over_directions_in_r²SCAN": {"optical_permittivity": 3.72, "static_permittivity": 11.6, "mean_longitudinal_optical_phonon_meV": 95}, "masses_of_one_band_and_valley_in_HSE06": {"electron": {"density_of_states": 6.1, "harmonic_mean": 2.6}, "hole": {"density_of_states": 3.6, "harmonic_mean": 2.3}}}, "notes_on_the_results": {"notes_with_values_in_HSE06_unless_they_name_another_method": ["In the search for starts v_O(-2) had another spin within 0.1 eV, so its spin is undecided.", "In r²SCAN the search's lowest v_O(-2) had a net spin of 2 μB, but that method's values here are at HSE06's spin.", "At its own structure v_O(-2) has a lower electronic state than the one whose values are given: by 0.05 eV in DD-r²SCAN (net spin 0 μB) and 0.04 eV in r²SCAN (net spin 0 μB).", "At the other charge's structure v_O(-2) has a lower electronic state than the one whose values are given: by 0.11 eV in DD-r²SCAN (net spin 0 μB), 0.05 eV in HISS (net spin 0 μB) and 0.09 eV in r²SCAN (net spin 0 μB)."]}, "run_times": ["HSE06 relaxation and search for lower electronic states in our DFT code, 3 runs (179 atoms): 35 to 77 s each on one H200.", "HSE06 in our DFT code: both charges' relaxations, the points of both curves, and the searches for lower electronic states (179 atoms): 312 s on one H200.", "HSE06 relaxation of the perfect supercell, and band edges in the primitive cell, in our DFT code (180 atoms): 23 s on one H200.", "HSE06 electron–phonon couplings with the band edges in our DFT code (179 atoms): 280 s on one H100.", "DD-r²SCAN in our DFT code: both charges' relaxations, the points of both curves, and the searches for lower electronic states (179 atoms): 953 s on one H100.", "DD-r²SCAN relaxation of the perfect supercell, and band edges in the primitive cell, in our DFT code (180 atoms): 21 s on one H200.", "HISS in our DFT code: both charges' relaxations, the points of both curves, and the searches for lower electronic states (179 atoms): 365 s on one H200.", "HISS relaxation of the perfect supercell, and band edges in the primitive cell, in our DFT code (180 atoms): 57 s on one H200.", "r²SCAN in our DFT code: both charges' relaxations, the points of both curves, and the searches for lower electronic states (179 atoms): 3,582 s on 32 vCPUs (AMD EPYC).", "r²SCAN relaxation of the perfect supercell, and band edges in the primitive cell, in our DFT code (180 atoms): 29 s on 32 vCPUs (AMD EPYC)."]}